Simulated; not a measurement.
{"formula": "Sr2FeAmO6", "space_group": "Fm-3m", "property": "band gap", "method": {"name": "HSE06, without phonons or spin–orbit coupling", "program": "our DFT code", "known_error": "We have no test on such magnets, and in our tests on four magnetic dioxides of actinides HSE06 missed the measured gap by 0.3 eV on average."}, "notes": ["With americium this gap may depend on the code: in our one test, of its diiodide, VASP's was 0.4 eV narrower than our DFT code's.", "Spin–orbit coupling, which is left out, splits a partly filled f shell, and may change this gap markedly.", "The remaining notes are on the crystal's structure and ground state.", "Nearly all the compounds of Am from which the hull is built are copies of like elements' compounds, so a missing competing phase is likelier than usual.", "A partly filled 5f shell has several states in r²SCAN, and a calculation can end in one that is up to 0.1 eV per atom above the lowest, with another gap and another ranking of the magnetic orders. In our tests against measurement, r²SCAN bound trivalent americium too weakly, by about 0.8 eV for each Am atom, and tetravalent by 0.4. So it can make americium divalent where it really isn't.", "The ground state's moments on americium are the spins alone, without the orbital moments that spin–orbit coupling brings. In trivalent americium, the usual kind, the orbital moment cancels the spin, so americium may really have no moment.", "r²SCAN puts the filled 5f levels of americium too high and the empty ones too low, so the real gap may be much wider than r²SCAN's, as it was by 1.5 to 2 eV in our tests of three dioxides.", "r²SCAN+U can choose the wrong magnetic order, or give one to a crystal that really has none."], "values": {"band_gap_eV": 2.4, "gap_type": "direct", "valence_top_at": "L", "conduction_bottom_at": "L", "least_direct_gap_eV": 2.4, "band_gap_with_spin_orbit_eV": null, "sizes_of_the_largest_moments_within_atomic_spheres_μB": {"Am": 4.15, "Fe": 3.92}}, "structure": {"cell": {"a": 8.166}, "sites": [["Sr", "8c", 0.25, 0.25, 0.25], ["Fe", "4a", 0, 0, 0], ["Am", "4b", 0.5, 0.5, 0.5], ["O", "24e", 0.242, 0, 0]], "relaxed_in": "r²SCAN+U (U = 2.5 eV on Fe)", "starting_structure": "a guess, made by putting other elements into another crystal's structure, with its cell estimated from like compounds, by learned potentials and a fit to DFT's volumes"}, "ground_state": {"method": "r²SCAN+U", "program": "our DFT code", "energy_above_hull_meV_per_atom": 29, "band_gap_eV": 0.96, "band_gap_with_spin_orbit_eV": 0.96, "magnetic_order": "ferromagnetic"}, "notes_on_the_results": {"notes": ["Both edges belong to the majority spin.", "HSE06 with spin–orbit coupling isn't set up here for magnets. The change that the coupling makes in r²SCAN+U would leave a gap of 2.40 eV, but what it does to this partly filled shell there needn't hold in HSE06.", "The remaining notes are on the crystal's structure and ground state.", "The crystal lies 29 meV per atom above another structure of this formula, one built by analogy with a form of Sr₂FeUO₆, in space group P2_1/c."]}, "run_times": {"this_property": ["Our DFT code, HSE06 single point, 2 runs (10 atoms, 4×4×4 k-mesh, spin-polarised): 27 to 38 s each on 16 vCPUs (Intel Xeon).", "Our DFT code, PBEsol+U single point, 2 runs (10 atoms, 16 k-points, spin-polarised): 6 to 7 s each on 4 vCPUs (Intel Xeon).", "Our DFT code, PBEsol+U search for the lowest filling of the orbitals (10 atoms, 16 k-points, spin-polarised, light settings): 50 s on 4 vCPUs (Intel Xeon).", "Together these used 22 vCPU-minutes."]}}